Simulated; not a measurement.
{"formula": "PbTiO3", "space_group": "P4mm", "property": "Seebeck coefficient against doping and temperature", "of": {"carriers": "holes"}, "method": {"name": "Boltzmann equation at a constant relaxation time, on r²SCAN's bands with spin–orbit coupling", "program": "The DFT code and BoltzTraP2 26.3.1", "known_error": "In our only tests with gaps over 1 eV in r²SCAN, on three oxides and TiCoSb, whose gaps reach 2.2 eV, it fell short of all 14 measured coefficients, typically by a third."}, "notes": ["BoltzTraP2 interpolated the bands from 241 k-points that symmetry leaves distinct, and misses further points near the edges by about 1 meV.", "Each mass is that of one parabolic band with as many holes and the same conductivity or Seebeck coefficient.", "The values without an axis are for grains of all orientations side by side.", "While one sign of carrier conducts, the coefficient depends on how the relaxation time changes with energy, and not on its length. The second set of values has scattering in proportion to the density of states, which in doped crystals missed measurements by more, nearly always falling short, and sometimes had the wrong sign.", "The highest power factor is sought among the dopings of 10¹⁷ to 10²¹ per cm³ that give the coefficient the carriers' own sign, and leave the Fermi level within 0.5 eV of the gap.", "Doping only moves the Fermi level in the static crystal's bands, which is crude at 10²¹ per cm³. Phonon drag and polarons are left out, and whether the crystal can be so doped or so heated isn't calculated.", "The remaining notes are on the crystal's structure and ground state.", "The gap in r²SCAN is typically 20 to 30% too narrow, by our tests."], "caution": "The crystal's structure or ground state is in some doubt; see the notes after the results.", "structure": {"cell": {"a": 3.842, "c": 4.486}, "sites": [["Pb", "1a", 0, 0, 0], ["Ti", "1b", 0.5, 0.5, 0.4515], ["O", "1b", 0.5, 0.5, 0.8396], ["O", "2c", 0.5, 0, 0.3486]], "relaxed_in": "r²SCAN", "starting_structure": "a measured one from the Crystallography Open Database"}, "values": {"net_doping_per_cm3": [1e+18, 1e+19, 1e+20, 1e+21], "seebeck_coefficient_microvolt_per_K": {"300 K": [492, 296, 120, 31], "600 K": [581, 383, 195, 62], "900 K": [636, 438, 245, 94]}, "seebeck_coefficient_with_scattering_by_density_of_states_microvolt_per_K": {"300 K": [448, 253, 85, 12], "600 K": [531, 334, 148, 26], "900 K": [580, 383, 191, 41]}, "seebeck_coefficient_by_axis_microvolt_per_K": {"a": {"300 K": [493, 297, 121, 31], "600 K": [581, 384, 195, 62], "900 K": [636, 438, 246, 94]}, "c": {"300 K": [488, 292, 119, 31], "600 K": [579, 382, 194, 62], "900 K": [635, 437, 245, 93]}}, "conductivity_over_relaxation_time_1e18_per_ohm_m_s": {"300 K": [0.047, 0.47, 4.7, 39], "600 K": [0.046, 0.46, 4.5, 38], "900 K": [0.044, 0.44, 4.3, 37]}, "conductivity_over_relaxation_time_by_axis_1e18_per_ohm_m_s": {"a": {"300 K": [0.058, 0.58, 5.8, 48], "600 K": [0.056, 0.56, 5.6, 47], "900 K": [0.054, 0.54, 5.3, 45]}, "c": {"300 K": [0.026, 0.26, 2.5, 21], "600 K": [0.025, 0.25, 2.4, 20], "900 K": [0.023, 0.23, 2.3, 20]}}, "fermi_level_below_the_valence_band_top_eV": {"300 K": [-0.09, -0.02, 0.07, 0.33], "600 K": [-0.22, -0.1, 0.04, 0.32], "900 K": [-0.38, -0.2, -0.01, 0.3]}, "conductivity_mass_in_electron_masses": {"300 K": [0.6, 0.6, 0.6, 0.72], "600 K": [0.61, 0.61, 0.62, 0.74], "900 K": [0.64, 0.65, 0.66, 0.76]}, "seebeck_mass_in_electron_masses": {"300 K": [0.99, 0.99, 0.97, 1.0], "600 K": [0.98, 0.98, 0.99, 1.1], "900 K": [1.0, 1.0, 1.0, 1.1]}, "highest_power_factor_over_relaxation_time_1e10_W_per_m_K2_s": {"300 K": 6.8, "600 K": 19, "900 K": 34}, "doping_at_that_power_factor_per_cm3": {"300 K": 8e+19, "600 K": 2e+20, "900 K": 5e+20}, "seebeck_coefficient_at_that_power_factor_microvolt_per_K": {"300 K": 135, "600 K": 135, "900 K": 132}, "gap_of_these_bands_eV": 2.13}, "ground_state": {"method": "r²SCAN", "program": "dft", "energy_above_hull_meV_per_atom": 0, "magnetic_order": "none"}, "notes_on_the_results": {"notes": ["The bands have a gap of 2.13 eV, against a gap of 2.15 eV without spin–orbit coupling.", "Within 0.3 eV of their top, the valence bands have maxima at X (2 valleys). Valleys with a barrier of under 15 meV between them count as one.", "The remaining notes are on the crystal's structure and ground state.", "Its cell's c ends 8% longer than in the measured structure from which it began, which is beyond the usual error."]}, "run_times": {"this_property": ["r²SCAN+SOC single point with band energies, 2 runs (5 atoms, 150 k-points): 26 s (bands at 70 k-points) and 30 s (bands at 82 k-points) on 4 vCPUs (AMD EPYC).", "r²SCAN+SOC single point with band energies (5 atoms, 150 k-points, bands at 129 k-points): 14 s on 16 vCPUs (AMD EPYC).", "BoltzTraP2, band interpolation and Boltzmann transport (5 atoms, 10 bands, 241 irreducible k-points): 9 s on 4 vCPUs (AMD EPYC).", "BoltzTraP2, band interpolation and search for valleys (5 atoms, 10 bands, 241 irreducible k-points): 4 s on 4 vCPUs (AMD EPYC).", "Together these used 8.3 vCPU-minutes."]}}